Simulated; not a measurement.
{"formula": "BaLaAuSeS2", "space_group": "Cmcm", "property": "point defect", "of": {"defect": "Sr on Au's site"}, "method": {"name": "HSE06 supercell at one k-point, with the atoms held where r²SCAN+rVV10 left them after a search in PBEsol, and corrected for its size", "program": "VASP 6.6.1, with our DFT code for the band gap and the permittivities, and pydefect 0.10.1 for the correction"}, "notes": ["Charges from +1 to −1 were calculated, in a supercell of 60 atoms whose images lie 10.9 Å apart. There, at one mean-value k-point, away from Γ, VASP relaxed eleven defect structures with PBEsol, and then, with r²SCAN+rVV10, the best at each charge that the defect held. A relaxation stops, often at its first step in the second functional, once it is predicted to gain under 4 meV more in the first or 8 meV in the second, and that gain is counted. One that runs out of steps may have up to 50 meV left. The size correction (after Kumagai and Oba) uses a static permittivity of 12.2 to 19.1 by axis.", "This Sr has its usual valence at a charge of +1, so at −1 the last electrons may be trapped on the host's atoms beside it. Only the nearest neighbours are listed, so longer bonds may be left out.", "The remaining notes are on the crystal's structure and ground state.", "The gap in r²SCAN+rVV10 is typically 20 to 30% too narrow, by our tests."], "caution": "Some of these results are doubtful; see the notes after them.", "structure": {"cell": {"a": 4.231, "b": 13.939, "c": 10.941}, "sites": [["Ba", "4c", 0, 0.2414, 0.25], ["La", "4a", 0, 0, 0], ["Au", "4c", 0, 0.5334, 0.25], ["Se", "4c", 0, 0.9139, 0.25], ["S", "8f", 0, 0.3636, 0.5637]], "relaxed_in": "r²SCAN+rVV10", "starting_structure": "a calculated one from the Open Quantum Materials Database"}, "values": {"host_band_gap_eV": 2.43, "stable_charges": null, "transition_levels": [{"charges": "+1/-1", "above_valence_band_eV": null, "below_conduction_band_eV": null}]}, "ground_state": {"method": "r²SCAN+rVV10", "program": "our DFT code", "energy_above_hull_meV_per_atom": 44, "magnetic_order": "none"}, "notes_on_the_results": {"notes": ["VASP then ran HSE06 on four of the defect's structures and on the perfect cell, with the atoms held. Those are the states that were stable in r²SCAN or might become so, and the hybrid hasn't tested any other charge. The valence-band top is the perfect cell's highest level, moved by r²SCAN's step from its k-point to the true top, and the gap of 2.4 eV is HSE06's by our DFT code. These values leave out spin–orbit coupling, which narrows the ground state's gap by 0.02 eV.", "As the Fermi level rises through the gap, the defect's charge seems to go from +1 to −1. (+1/−1) isn't settled: at a charge of 0, the study in r²SCAN, with self-interaction taken out, traps its electron, and the hybrid binds it less than that study does, and by under 0.6 eV if at all, on a structure from that study. Whatever that state's energy, the charges +1 and −1 cross 2.12 eV above the valence-band top and 0.31 eV below the conduction-band bottom, so the donor level is at least that deep. The charge of −1 may not be stable at all, since the state at a charge of 0 may lie lower.", "Counting from the valence-band top, the study from r²SCAN+rVV10's energies, in the same gap, has (+1/0) at 1.94 eV; (0/−1) at 2.00 eV. That study's energy at a charge of 0 isn't plain r²SCAN's, whose self-interaction tends to spread a carrier. The trapped electron's energy is taken from its orbital, as calculated in the same structure without that carrier. Not all of that study's levels are settled.", "At a charge of +1, it has 2 S at 2.71 Å and 2 Se at 2.80 Å, where Au had 2 S at 2.49 Å and 2 Se at 2.69 Å. At a charge of −1, it has 2 S at 2.75 Å, 2 Se at 2.87 to 2.94 Å and 1 Au at 3.11 Å, where Au had 2 S at 2.49 Å and 2 Se at 2.69 Å, and one Au atom has moved 1.3 Å towards the defect's site.", "With self-interaction taken out, the study in r²SCAN traps an electron 0.49 eV from the conduction-band bottom, at a charge of 0. Methods can differ by half an eV or more on such a carrier, even on one structure.", "Much of the conduction-band bottom lies on La, whose 4f levels r²SCAN+rVV10 misplaces, so the defect's levels are less sure than usual. At a charge of −1 the extra electrons spread widely from each of the search's usual starting structures that settled in PBEsol, whose conduction band lies too low. So four distorted starting structures were relaxed again at a k-point where that band lies 0.25 eV higher. The lowest structure that kept those electrons localised was relaxed in r²SCAN+rVV10 at the usual k-point, and kept them there too.", "These further numbers aren't settled. A state at a charge of 0 isn't counted, since a carrier is bound less than in r²SCAN with its self-interaction taken out. If it is counted, then by HSE06's own states, at +1, 0 and −1, the metastable (+1/0) lies 0.13 eV below the conduction-band bottom.", "HSE06 often makes so wide a gap too narrow, by a few tenths of an eV or, in the widest, by over 2 eV, so levels may lie further from one edge or both than is given, and one just inside the true gap may be missed."], "on_the_method": {"known_error": "Twenty donors' levels were 0.13 eV from measured ones on average, but the eight deeper than 0.1 eV were 0.3 off and the worst 1.2."}}, "run_times": {"this_property": ["Our DFT code, r²SCAN single point, 2 runs (12 atoms): 14 s (48 k-points) and 22 s (144 k-points) on 4 vCPUs (AMD EPYC).", "Our DFT code, r²SCAN single point with band energies (12 atoms, 48 k-points, bands at 52 k-points): 9 s on 16 vCPUs (AMD EPYC).", "Our DFT code, r²SCAN single point with band energies, 2 runs (12 atoms, 48 k-points, bands at 8 k-points): 10 to 19 s each on 4 vCPUs (AMD EPYC).", "Our DFT code, HSE06 single point with band energies (12 atoms, 48 k-points, bands at 2 k-points): 3.4 min on 16 vCPUs (AMD EPYC).", "Our DFT code, r²SCAN single point with band energies (12 atoms, 81 k-points, bands at 4 k-points): 12 s on 4 vCPUs (AMD EPYC).", "Our DFT code, r²SCAN DFPT Γ-point phonons, permittivity and Born charges with their ground state (12 atoms, 81 k-points, further k-points of its own for the field's response): 57 s on 16 vCPUs (AMD EPYC).", "pydefect, finite-size charge corrections, 17 runs: 2 to 6 s each on 4 vCPUs, summing to 47 s.", "Its runs, timed or not, include those on the perfect crystal, and the semilocal search for the defect's structures."]}}